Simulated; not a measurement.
{"formula": "Tb3CoGaS7", "space_group": "P6_3", "property": "magnetic ordering temperature, exchange couplings and magnons", "method": {"name": "r²SCAN fit to collinear orders' energies, with a classical Monte Carlo", "program": "Our DFT code and UppASD 6.0.2", "known_error": "On insulators in our tests, it came within a quarter of the measured ordering temperature for 8 of 17, and was mostly too high."}, "notes": ["Those differ slightly, which adds to the error of any difference between the runs, and can by itself fail a check.", "These values belong to the calculated collinear order, which may well not be the real one, and another order would have others.", "The Curie–Weiss temperature is much rougher than an ordering temperature, and can have the wrong sign where couplings compete.", "With the same couplings, quantum spins S would have mean-field and Curie–Weiss temperatures (S + 1)/S times as large as these classical ones.", "The remaining notes are on the crystal's structure and ground state.", "Tb is calculated as trivalent, with its 4f electrons held in the core, so their moment and levels are left out. Its PAW file is pslibrary's, regenerated with an added f projector that was set by agreement with VASP.", "r²SCAN can choose the wrong magnetic order, or give one to a crystal that really has none."], "caution": "Some of these results are doubtful; see the notes after them.", "values": {"neel_temperature_without_4f_moments_K": null}, "structure": {"cell": {"a": 9.619, "c": 6.15}, "sites": [["Tb", "6c", 0.1561, 0.3769, 0], ["Co", "2a", 0, 0, 0.1747], ["Ga", "2b", "1/3", "2/3", 0.5739], ["S", "2b", "1/3", "2/3", 0.2093], ["S", "6c", 0.0885, 0.5673, 0.7301], ["S", "6c", 0.1021, 0.2351, 0.4094]], "relaxed_in": "r²SCAN", "starting_structure": "a measured one from the Crystallography Open Database"}, "ground_state": {"method": "r²SCAN", "program": "our DFT code", "energy_above_hull_meV_per_atom": 24, "magnetic_order_without_4f_moments": "antiferromagnetic", "kind_of_order_is_decided_in_this_method": false}, "notes_on_the_results": {"notes": ["The fit is too poor for any of the figures below to be given as a value. Such a misfit comes from couplings of more than two spins, from orbitals that are filled differently in different orders, or from longer couplings than could be fitted.", "The couplings are from the energies of collinear orders, with the relaxed crystal held. 10 runs were made, in cells of up to 48 atoms, of which 1 is left out, for moments that changed their sizes or directions. The k-meshes have 24 to 45 points. The order's distortion, which is averaged out of the structure, is left out of these runs too. It lowers the calculated order, so the model can understate that order's stability and its ordering temperature.", "They are fitted to E = −Σ J e·e over pairs of unit vectors, so a positive J favours parallel spins. There are 3 couplings, out to 9.6 Å, which take in those of longer bonds. Of the couplings, 2 are too small to tell from none, and taken as none. The fit misses the energies by 81 meV per spin, where those energies span 300 meV per spin. The spins are Co 3.0 μB, by the orders' net moments. The 4f spins of Tb are left out, since those electrons are held in the core. So these results are for the other spins alone. In the real crystal the 4f spins couple to those, which can change the order, its temperature and its magnons, most where the other spins' own couplings are weak.", "The chief couplings in meV, each with the first atom's number of such neighbours: Co–Co +56.9 (2 at 3.08 Å).", "All of one atom's couplings add up to: Co +114 meV.", "In the model this order is stable against every small turn, so no spiral, canting or other order lies lower.", "In a classical Monte Carlo (UppASD) it orders at 12 K, against 440 K in mean field. Its couplings of over a twentieth of the strongest join the spins only into chains. The Monte Carlo's figure then rests on what little holds the order together, and on the shape of the sample that was simulated, so it isn't given as a value. Whether and where the real crystal orders would also depend on quantum fluctuations and on the anisotropy, which is left out. The Curie–Weiss temperature is +440 K for these classical spins.", "Magnons, by UppASD's linear spin-wave theory without anisotropy: their band is 152 meV wide, and a softer mode lies below the long waves, so no speed is given for them.", "The remaining notes are on the crystal's structure and ground state.", "In its magnetic order, a distortion shifts atoms by up to 0.02 Å, which is averaged out in the structure that is given.", "Without a U, the gap in r²SCAN of a compound with moments on an open d shell can be several times too narrow."]}, "run_times": {"this_property": ["Our DFT code, r²SCAN single point, 8 runs (spin-polarised): from 18 s (24 atoms, 45 k-points) to 3.0 min (48 atoms, 24 k-points) on 16 vCPUs (AMD EPYC), summing to 10 min.", "Our DFT code, r²SCAN single point, 2 runs (spin-polarised): 54 s (24 atoms, 45 k-points) and 2.6 min (48 atoms, 3×3×3 k-mesh) on 16 vCPUs (AMD EPYC).", "UppASD, classical Heisenberg Monte Carlo temperature scan with the model's ground state and spin waves (4 spins and 4 couplings per cell, supercells of some thousands of spins): 29 s on 16 vCPUs (AMD EPYC).", "Together these used 3.7 vCPU-hours."]}}